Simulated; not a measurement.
{"material": "amorphous As₄₂Se₃₅Te₂₃", "family": "infrared chalcogenide glasses", "design": {"base": "As", "second": "Se", "second_percent": 35, "third": "Te", "third_percent": 23, "fourth": null, "fourth_percent": 0}, "nominal_atomic_percent": {"As": 42.0, "Se": 35.0, "Te": 23.0}, "method": "A learned potential (a NEP) cooled 6 melts of about 100 atoms (starting temperature 1200 K) at 0.7 K/ps, under 0.3 GPa, and another, PET-MAD, annealed them. r²SCAN+rVV10 then relaxed each glass's atoms and volume at 0 K. The melts were cooled under a load, which was chosen to bring six trial glasses near their measured densities. So fast a quench leaves more disorder than a real glass has, and the composition may really crystallise or unmix. VASP then calculated the cells in r²SCAN+rVV10 at one k-point, without spin. A cell counts as relaxed if no force is over 0.15 eV/Å. A learned potential proposes how the ions follow a strain or a field, and directions in which it slides are pinned. That can leave one cell's modulus a fifth too high. The moduli are Voigt's averages, an upper bound. Neighbours are counted within 0.4 Å of the sum of their covalent radii but not across four-membered rings, and their means are over the atoms. The mean bond length averages each kind of bond's median. The formation energy is from the elements' crystals and molecules, whose runs had their own cutoff and k-meshes, with no correction. The electrons' responses are plain r²SCAN's. The spectrum is of independent electrons on a finer mesh, with the empty bands raised by HSE06's shift. Tauc's line is fitted where α is 100,000 to 400,000 per cm. The index is at 1550 nm, from that spectrum alone. The index leaves out the defects' absorption, below the Tauc gap or under 0.25 eV in r²SCAN. A nearly gapless cell's index can be a fifth from the others'.", "check_against_measurements": {"summary": "Against measurements on chalcogenide films and glasses, this method's mean error, and its root-mean-square error in a change, were: density 3% low and 4% (32 cases, and 1 with no value); Young's modulus 14% low and 20% (32 cases); index 7% high and 11% (18 cases); dielectric constant κ 4% high and 24% (8 cases, and 2 with no value); Tauc gap 22% low and 29% (27 cases). Over amorphous materials of all sorts, they were 1% high and 2% for 50 bond lengths, and 1% high and 13% for 53 coordination numbers. Between like materials the Tauc gap did no better than predicting no change. There were too few cases to judge dielectric constant κ. No formation energy or thermal conductivity was compared.", "properties": {"density": {"bar": "met", "least_change_taken_as_resolved": "10%"}, "Young's modulus": {"bar": "missed, with an error in a change of 20%, against a bar of 13% and 44% for predicting no change", "least_change_taken_as_resolved": "22%"}, "refractive index": {"bar": "missed, with an error in a change of 11%, against a bar of 3.5% and 22% for predicting no change", "least_change_taken_as_resolved": "13%"}, "mean bond length": {"bar": "missed, with an error in a change of 2.7% among films, against a bar of 2% and 22% for predicting no change", "least_change_taken_as_resolved": "4%"}, "mean coordination number": {"bar": "missed, with an error in a change of 13% (15% among films), against a bar of 10% and 69% for predicting no change", "least_change_taken_as_resolved": "17%"}}, "failed": {"Tauc gap, between like materials": "an error in a change of 29%, against a bar of 9% and 24% for predicting no change"}}, "remarks": ["Tauc's line is fitted to the cells' mean r²SCAN spectrum of independent electrons, raised by that much, where α is 100,000 to 400,000 cm⁻¹."], "density_g_per_cm3": {"mean": 4.828, "standard_error": 0.025, "cells": 6}, "youngs_modulus_gpa": {"mean": 17.668, "standard_error": 0.526, "cells": 6}, "refractive_index": {"mean": 3.386, "standard_error": 0.096, "cells": 4}, "static_dielectric_constant": {"mean": 15.994, "standard_error": 1.458, "cells": 4}, "tauc_gap_ev": {"mean": 1.09, "standard_error": 0.043, "cells": 4}, "mean_coordination": {"mean": 2.45, "standard_error": 0.017, "cells": 6}, "mean_bond_length_angstrom": {"mean": 2.52, "standard_error": 0.002, "cells": 6}, "formation_energy_ev_per_atom": {"mean": 0.028, "standard_error": 0.003, "cells": 6}, "reuss_lower_bound_on_youngs_modulus_gpa": 15.728, "neighbours": {"As": {"As": {"number": 0.738, "median_distance_angstrom": 2.509}, "Se": {"number": 1.544, "median_distance_angstrom": 2.426}, "Te": {"number": 0.73, "median_distance_angstrom": 2.648}}, "Se": {"As": {"number": 1.852, "median_distance_angstrom": 2.426}, "Te": {"number": 0.138, "median_distance_angstrom": 2.6}}, "Te": {"As": {"number": 1.333, "median_distance_angstrom": 2.648}, "Se": {"number": 0.21, "median_distance_angstrom": 2.6}, "Te": {"number": 0.58, "median_distance_angstrom": 2.825}}}, "spectrum": {"note": "Near and below the gap it includes the defect states that so fast a quench leaves.", "photon_energy_ev": [0.1, 0.6, 1.1, 1.6, 2.1, 2.6, 3.1, 3.6, 4.1], "epsilon_2": [0.0, 0.0, 0.489, 3.592, 7.69, 10.803, 12.206, 11.991, 11.391]}, "notes_on_the_results": {"remarks": ["HSE06's highest filled and lowest empty levels at Γ, which may be a defect's, lie 0.96, 1.05, 1.39, 1.37 eV apart in the cells. It puts the six levels on each side of the gap 0.41 eV further apart, on average, than r²SCAN does.", "The cells' own indices are 3.377, 3.644, 3.211, 3.295, and those cells' mean density is 4.819 g/cm³."]}, "run_times": ["melt and quench on a learned NEP in LAMMPS, and an anneal on PET-MAD-S 1.6, 6 runs (100 atoms): 1,025 to 1,123 s each on 4 vCPUs (AMD EPYC).", "r²SCAN+rVV10 relaxation in VASP, 6 runs (100 atoms): 778 to 1,362 s each on 16 vCPUs (AMD EPYC, Intel Xeon).", "r²SCAN response to a field in VASP, 4 runs (100 atoms): 1,414 to 2,799 s each on 16 vCPUs (AMD EPYC, Intel Xeon).", "r²SCAN+rVV10 force constants in VASP, 4 runs (100 atoms): 413 to 706 s each on 16 vCPUs (AMD EPYC, Intel Xeon).", "r²SCAN+rVV10 elastic constants in VASP, 6 runs (100 atoms): 621 to 1,437 s each on 16 vCPUs (AMD EPYC, Intel Xeon).", "HSE06 levels in VASP, 4 runs (100 atoms): 167 to 262 s each on 16 vCPUs (AMD EPYC, Intel Xeon).", "r²SCAN optical spectrum in VASP, 4 runs (100 atoms): 364 to 536 s each on 16 vCPUs (Intel Xeon)."]}